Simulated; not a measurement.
{"formula": "La6AsP5", "space_group": "C2/m", "property": "optical response and colour of a metal", "method": {"name": "r²SCAN+rVV10", "program": "dft", "known_error": "In our tests on 21 metals, its reflectance near 633 nm missed the measured one by 4 percentage points in the median, but by 19 to 28 in copper, TiN and AuAl₂, and in an earlier test by 38 in VN."}, "notes": ["The spectrum is that of independent particles, without local fields or spin–orbit coupling. The free electrons' damping isn't calculated, but taken as 0.1 eV. The transitions between bands are smeared by 0.1 eV, and their lifetimes, which would smooth peaks and dips, are left out.", "A reflectance is a flat surface's at normal incidence, and the colour is that of its mirror reflection in daylight. They and ε are means over polarisations. The film is free-standing and has that mean ε, and the sunlight is AM1.5G. The sphere is far smaller than the wavelength, and a value for a range is a mean over photon energy. The dip is the lowest clear local minimum from 390 to 750 nm, and its place is only rough.", "r²SCAN+rVV10 misplaces the f levels of La, so the transitions from or to them are unreliable."], "caution": "Some of these results are doubtful; see the notes after them.", "values": {"unscreened_plasma_energy_of_free_electrons_eV": null, "polarisation_of_plasmon_and_onset": "none, as they are those of the mean ε", "lowest_plasmon_eV": null, "interband_onset_eV": null, "reflectance_percent": {"450 nm": 30, "550 nm": 31, "633 nm": 33, "650 nm": 34}, "permittivity_at_633_nm": {"ε1": 8.2, "ε2": 8.3}, "dip_in_reflectance": {"wavelength_nm": 480, "reflectance_percent": 29}, "interband_ε2": {"0.5 eV": 11, "0.75 eV": 10, "1 eV": 9.2, "1.25 eV": 8.4, "1.5 eV": 8.0, "2 eV": 8.2, "3 eV": 7.6, "5 eV": 6.9}, "colour_CIELAB": {"L*": 63, "a*": 3, "b*": 1, "C*": 3}, "sunlight_absorbed_by_an_opaque_piece_percent": 66, "daylight_through_a_10_nm_film_percent": 48, "width_of_hyperbolic_range_eV": 0.0, "absorption_of_a_small_sphere_in_water_um2_per_um3": {"400 to 700 nm": 10, "700 to 1350 nm": 4.7}, "mean_interband_ε2_from_800_to_2500_nm": 9.4}, "structure": {"cell": {"a": 7.436, "b": 12.878, "c": 7.436, "beta": 109.47}, "sites": [["La", "4i", 0.2527, 0, 0.748], ["La", "8j", 0.2478, 0.3317, 0.7484], ["As", "2a", 0, 0, 0], ["P", "2d", 0, 0.5, 0.5], ["P", "4g", 0, 0.3333, 0], ["P", "4h", 0, 0.1662, 0.5]], "relaxed_in": "r²SCAN+rVV10", "starting_structure": "a calculated one from the Alexandria database"}, "ground_state": {"method": "r²SCAN+rVV10", "program": "dft", "energy_above_hull_meV_per_atom": 2, "magnetic_order": "none"}, "notes_on_the_results": {"notes": ["In this method it is a semimetal, whose few free carriers depend on how the Fermi level is smeared. Their plasma energy comes out under 0.1 eV, which is too rough to count as a value, and the plasmon gets none either.", "Up to 8 eV, the mean ε₂ of the transitions between bands has local peaks of 11 at 0.6 eV, 11 at 4.3 eV and 9.6 at 6.6 eV. It is already over 1 at 0.3 eV, the lowest energy that is looked at, so no onset is given.", "The absorption of a small sphere of it in water has no strong, clear peak between 0.5 and 5 eV, but rises to 49 μm² per μm³ by 5 eV. The sphere's plasmon needs ε₁ near −3.5 and a small ε₂.", "The remaining notes are on the crystal's structure and ground state.", "The ground state's bands, in r²SCAN+rVV10, touch or overlap only slightly, and that functional can close a real gap."]}, "run_times": {"this_property": ["r²SCAN+rVV10 single point with independent-particle optics (12 atoms, 192 k-points, 164 empty bands, k·p interpolation between the k-points): 65 min on 16 vCPUs (AMD EPYC)."]}}